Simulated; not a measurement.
{"material": "amorphous Si₀.₉Y₀.₁O₁.₆₇N₀.₁₉ on 3C-SiC", "family": "amorphous insulators on silicon, germanium and other cubic channels", "design": {"channel": "3C-SiC", "host": "Si", "guest": "Y", "share": 0.1, "nitrogen": 0.1}, "what": "one cell of amorphous Si₀.₉Y₀.₁O₁.₆₇N₀.₁₉", "formula": "Y4N8O66Si36", "method": "Quenched from the melt with the learned potential PET-MAD, which also gave the vibrations, and relaxed with its cell in r²SCAN (our DFT code). The gap with vibrations is from one snapshot, so its difference from the gap at rest is noisy. A gap is at Γ. It passes over one filled level for every 20 anions, and up to as many empty ones that are spread over fewer than ten atoms. The optical permittivity is from r²SCAN in VASP.", "check_against_measurements": {"summary": "This method failed its check, against internal photoemission from one group on 12 channels and photoemission from seven groups on silicon. Between channels, a change in the insulator's conduction edge over the channel's valence edge was 0.68 eV off (root mean square), where 0.5 was allowed and predicting no change gives 0.70. A change of insulator was 0.69 eV off for electrons, against 0.64, and 0.87 for holes, against 0.92. Without silica, both were about twice as far off as predicting no change. Against internal photoemission, the conduction edges of insulators other than silica lay 0.5 eV too low on silicon, on average, and 0.5 eV too high on germanium. Barriers for holes were 0.7 eV too high on average, and Al₂O₃'s and HfO₂'s on silicon 0.9 to 2.3 eV too high. Nine of the alloy channels weren't compared, SiGe among them. The channel's gap, which the barrier for electrons subtracts, is unchecked, as are the density, the permittivity and the bonds.", "properties": {}}, "caveats": ["By our own rule, a cell is partly crystallised if its cations' strongest Bragg peak is over half a perfect crystal's. Glassy ones have 0.15 to 0.4 of it, and some lie between.", "The hybrid's gaps of these glasses can miss those of real films by about 2 eV either way. Silica's is 9.9 eV against a measured 8.9 (Afanas'ev and Stesmans, 2000)."], "quench_ps": 13.8, "partly_crystallised": false, "density_g_cm3": 2.355, "optical_permittivity_zz": 2.306, "gap_ev": {"r2scan": 4.53, "hse06": 5.538, "dielectric_dependent_pbe0": 8.077, "dielectric_dependent_pbe0_with_vibrations": 7.708}, "cations": {"Si": {"anions_around": 3.944, "median_bond_angstrom": 1.628}, "Y": {"anions_around": 6.0, "median_bond_angstrom": 2.315}}, "largest_force_left_ev_angstrom": 0.022, "structure_from_learned_potential": {"lattice_angstrom": [[12.147, 0.0, 0.0], [0.0, 12.147, 0.0], [0.0, 0.0, 12.147]], "sites_fractional": [["O", 0.3959, 0.6756, 0.1794], ["O", 0.8899, 0.9325, 0.1935], ["O", 0.1635, 0.5854, 0.026], ["Si", 0.4073, 0.5493, 0.1428], ["O", 0.2895, 0.2311, 0.0235], ["Si", 0.1458, 0.9498, 0.0387], ["Si", 0.707, 0.2562, 0.7857], ["O", 0.0415, 0.8151, 0.2862], ["Y", 0.2311, 0.404, 0.0203], ["O", 0.0814, 0.0035, 0.9344], ["O", 0.877, 0.359, 0.0847], ["O", 0.0089, 0.0843, 0.7513], ["N", 0.1101, 0.9915, 0.1588], ["O", 0.1622, 0.7182, 0.4335], ["O", 0.3835, 0.498, 0.5283], ["Si", 0.6408, 0.5653, 0.3603], ["Si", 0.7492, 0.9375, 0.4445], ["Si", 0.638, 0.884, 0.6633], ["O", 0.994, 0.168, 0.5356], ["Si", 0.6498, 0.4848, 0.1508], ["O", 0.9634, 0.3987, 0.7528], ["Si", 0.4102, 0.7901, 0.4982], ["Si", 0.0721, 0.3739, 0.8194], ["Si", 0.8407, 0.4574, 0.7776], ["O", 0.3032, 0.4836, 0.193], ["O", 0.2759, 0.9986, 0.0087], ["O", 0.539, 0.8922, 0.9855], ["O", 0.6665, 0.3835, 0.0693], ["Si", 0.7558, 0.0342, 0.8324], ["O", 0.1308, 0.6913, 0.8441], ["N", 0.7012, 0.9327, 0.3101], ["O", 0.1186, 0.41, 0.1746], ["Si", 0.1862, 0.7016, 0.9661], ["O", 0.6635, 0.051, 0.9277], ["N", 0.6395, 0.946, 0.535], ["O", 0.5184, 0.4883, 0.175], ["Si", 0.78, 0.8626, 0.2152], ["O", 0.1504, 0.8149, 0.0237], ["Si", 0.2441, 0.2658, 0.6765], ["N", 0.1928, 0.3323, 0.7867], ["O", 0.953, 0.6572, 0.4108], ["Si", 0.5113, 0.4638, 0.5397], ["N", 0.721, 0.6306, 0.4568], ["O", 0.8212, 0.4601, 0.9118], ["O", 0.7031, 0.5904, 0.0931], ["Si", 0.1825, 0.4885, 0.2607], ["Si", 0.466, 0.741, 0.2721], ["Si", 0.5669, 0.0193, 0.0123], ["Si", 0.6246, 0.7865, 0.9944], ["O", 0.8217, 0.8253, 0.4622], ["O", 0.6972, 0.7594, 0.8896], ["O", 0.0451, 0.9826, 0.5607], ["Si", 0.8286, 0.7071, 0.3981], ["O", 0.5228, 0.0421, 0.3652], ["Si", 0.5757, 0.9717, 0.2629], ["Si", 0.7793, 0.3618, 0.9984], ["O", 0.2383, 0.3412, 0.5653], ["O", 0.7342, 0.9307, 0.7463], ["O", 0.19, 0.5572, 0.5748], ["O", 0.3911, 0.53, 0.0077], ["O", 0.9026, 0.656, 0.0657], ["O", 0.5703, 0.6643, 0.3012], ["O", 0.7628, 0.14, 0.7516], ["O", 0.3819, 0.7532, 0.3748], ["Si", 0.6354, 0.6629, 0.5663], ["Si", 0.0181, 0.9432, 0.2418], ["O", 0.463, 0.1007, 0.9837], ["O", 0.7358, 0.2657, 0.9162], ["O", 0.7543, 0.3667, 0.7269], ["O", 0.1073, 0.601, 0.2635], ["O", 0.1848, 0.1496, 0.6469], ["Y", 0.8314, 0.7479, 0.7848], ["O", 0.834, 0.0354, 0.4732], ["Si", 0.0636, 0.7014, 0.3457], ["O", 0.7074, 0.4898, 0.2723], ["Si", 0.1884, 0.6893, 0.5588], ["N", 0.7176, 0.809, 0.0988], ["O", 0.5032, 0.1217, 0.5723], ["Y", 0.3746, 0.8023, 0.7672], ["O", 0.3142, 0.7452, 0.5838], ["O", 0.3215, 0.7239, 0.9449], ["O", 0.0083, 0.0251, 0.3489], ["O", 0.4464, 0.6391, 0.8056], ["N", 0.8078, 0.7283, 0.2616], ["Si", 0.9899, 0.9845, 0.8414], ["O", 0.2167, 0.8735, 0.767], ["O", 0.3724, 0.2361, 0.702], ["Si", 0.335, 0.1131, 0.0069], ["O", 0.8685, 0.0093, 0.8945], ["Si", 0.4942, 0.2307, 0.6507], ["O", 0.5862, 0.0362, 0.1448], ["O", 0.6906, 0.7543, 0.6499], ["O", 0.5193, 0.8889, 0.7167], ["O", 0.4185, 0.9227, 0.5109], ["O", 0.5588, 0.4782, 0.4168], ["Si", 0.1073, 0.7986, 0.7618], ["Si", 0.2566, 0.4601, 0.5122], ["Si", 0.5192, 0.0126, 0.4976], ["Si", 0.4295, 0.641, 0.9342], ["O", 0.4994, 0.8638, 0.2355], ["Si", 0.0634, 0.098, 0.6312], ["O", 0.8403, 0.579, 0.7325], ["N", 0.9851, 0.8553, 0.7911], ["O", 0.1002, 0.7394, 0.6407], ["O", 0.5782, 0.2372, 0.7542], ["O", 0.585, 0.5484, 0.6148], ["O", 0.0649, 0.4019, 0.9465], ["Y", 0.9849, 0.5007, 0.0777], ["Si", 0.7904, 0.6861, 0.1261], ["O", 0.5319, 0.687, 0.0058], ["O", 0.5249, 0.7312, 0.5291], ["Si", 0.9673, 0.0508, 0.4698], ["O", 0.2157, 0.454, 0.3844], ["O", 0.5211, 0.338, 0.5767]]}, "structure_after_r2scan": {"lattice_angstrom": [[12.221, -0.22, -0.005], [-0.22, 11.958, -0.237], [-0.005, -0.237, 12.24]], "sites_fractional": [["O", 0.3958, 0.6783, 0.1719], ["O", 0.8985, 0.9335, 0.2055], ["O", 0.165, 0.5871, 0.0281], ["Si", 0.4024, 0.5488, 0.135], ["O", 0.2995, 0.2346, 0.0205], ["Si", 0.1465, 0.9524, 0.05], ["Si", 0.7121, 0.2564, 0.775], ["O", 0.0451, 0.8077, 0.2858], ["Y", 0.2253, 0.3982, 0.0107], ["O", 0.076, 0.0064, 0.9533], ["O", 0.8689, 0.3809, 0.0755], ["O", 0.0193, 0.0854, 0.7674], ["N", 0.1201, 0.9924, 0.1739], ["O", 0.1547, 0.7142, 0.4379], ["O", 0.3788, 0.4884, 0.5252], ["Si", 0.6322, 0.5629, 0.3512], ["Si", 0.7515, 0.9412, 0.4489], ["Si", 0.6366, 0.8849, 0.6628], ["O", 0.0069, 0.1652, 0.5543], ["Si", 0.6424, 0.4855, 0.1379], ["O", 0.9692, 0.4148, 0.7462], ["Si", 0.4076, 0.7832, 0.4956], ["Si", 0.0714, 0.3847, 0.816], ["Si", 0.8433, 0.4633, 0.7648], ["O", 0.3003, 0.484, 0.1909], ["O", 0.2758, 0.0009, 0.0158], ["O", 0.5466, 0.8921, 0.9886], ["O", 0.6597, 0.3869, 0.0491], ["Si", 0.7566, 0.0368, 0.8361], ["O", 0.1312, 0.6876, 0.847], ["N", 0.706, 0.9391, 0.3146], ["O", 0.1181, 0.3994, 0.1676], ["Si", 0.1876, 0.7031, 0.9681], ["O", 0.6675, 0.0575, 0.9331], ["N", 0.6411, 0.9487, 0.5378], ["O", 0.5115, 0.4864, 0.1601], ["Si", 0.7834, 0.8669, 0.2199], ["O", 0.1485, 0.8164, 0.0268], ["Si", 0.2461, 0.2708, 0.6805], ["N", 0.1923, 0.342, 0.789], ["O", 0.945, 0.6538, 0.406], ["Si", 0.5062, 0.4585, 0.5297], ["N", 0.7145, 0.629, 0.4497], ["O", 0.8156, 0.4727, 0.896], ["O", 0.6992, 0.5941, 0.0872], ["Si", 0.1815, 0.4783, 0.2584], ["Si", 0.4639, 0.7405, 0.271], ["Si", 0.5743, 0.022, 0.0198], ["Si", 0.6292, 0.7859, 0.9957], ["O", 0.8205, 0.8274, 0.4627], ["O", 0.7006, 0.7559, 0.8914], ["O", 0.0429, 0.9753, 0.5754], ["Si", 0.8238, 0.7068, 0.3949], ["O", 0.5306, 0.0474, 0.372], ["Si", 0.5818, 0.9761, 0.2685], ["Si", 0.7772, 0.3771, 0.9844], ["O", 0.2294, 0.3336, 0.5653], ["O", 0.7319, 0.9275, 0.7512], ["O", 0.1862, 0.5501, 0.5696], ["O", 0.3823, 0.5292, 0.0008], ["O", 0.9046, 0.6581, 0.072], ["O", 0.5657, 0.6637, 0.2967], ["O", 0.7606, 0.1343, 0.7477], ["O", 0.3782, 0.743, 0.3723], ["Si", 0.6306, 0.6609, 0.5592], ["Si", 0.0265, 0.9402, 0.2523], ["O", 0.4692, 0.0994, 0.9963], ["O", 0.745, 0.271, 0.903], ["O", 0.765, 0.3614, 0.7114], ["O", 0.1022, 0.5889, 0.2664], ["O", 0.1944, 0.1443, 0.6608], ["Y", 0.8274, 0.7508, 0.7797], ["O", 0.841, 0.0388, 0.4825], ["Si", 0.0596, 0.6951, 0.3471], ["O", 0.6958, 0.4876, 0.2603], ["Si", 0.1841, 0.684, 0.5599], ["N", 0.7228, 0.8132, 0.0999], ["O", 0.4957, 0.1172, 0.5796], ["Y", 0.3734, 0.8007, 0.7661], ["O", 0.3116, 0.7412, 0.5818], ["O", 0.3218, 0.7277, 0.9473], ["O", 0.0199, 0.017, 0.3664], ["O", 0.4378, 0.6378, 0.8036], ["N", 0.8027, 0.7305, 0.2618], ["Si", 0.9921, 0.9851, 0.8533], ["O", 0.2185, 0.8724, 0.7731], ["O", 0.3758, 0.2549, 0.7025], ["Si", 0.3421, 0.1145, 0.013], ["O", 0.8685, 0.0131, 0.8962], ["Si", 0.4938, 0.2357, 0.6483], ["O", 0.5949, 0.039, 0.152], ["O", 0.6863, 0.7547, 0.6451], ["O", 0.5184, 0.8885, 0.7148], ["O", 0.4206, 0.9178, 0.5069], ["O", 0.5477, 0.4758, 0.4065], ["Si", 0.1077, 0.7951, 0.7683], ["Si", 0.2513, 0.4505, 0.5082], ["Si", 0.5213, 0.0114, 0.4999], ["Si", 0.4252, 0.642, 0.9319], ["O", 0.5018, 0.8659, 0.2423], ["Si", 0.0709, 0.093, 0.647], ["O", 0.8383, 0.583, 0.7157], ["N", 0.9881, 0.8535, 0.799], ["O", 0.1001, 0.7321, 0.6465], ["O", 0.5825, 0.2442, 0.7467], ["O", 0.5809, 0.5453, 0.6076], ["O", 0.0574, 0.4053, 0.9436], ["Y", 0.9935, 0.5099, 0.086], ["Si", 0.7909, 0.6886, 0.1255], ["O", 0.5316, 0.6858, 0.0015], ["O", 0.5203, 0.7256, 0.5249], ["Si", 0.9742, 0.0468, 0.4845], ["O", 0.2131, 0.4418, 0.3798], ["O", 0.5215, 0.3323, 0.5632]]}, "run_times": ["r²SCAN and HSE06 on the channel's crystal in our DFT code (8 atoms): 9 s on 16 vCPUs (AMD EPYC).", "melt, quench and vibrations of the glass with PET-MAD, 6 runs (114 atoms): 2,465 to 4,131 s each on 4 vCPUs (AMD EPYC).", "r²SCAN relaxation of the glass in our DFT code, 6 runs (114 atoms): 252 to 622 s each on 16 vCPUs (Intel Xeon).", "levels of the glass in our DFT code, once with HSE06 and twice with dielectric-dependent PBE0, 6 runs (114 atoms): 255 to 846 s each on 16 vCPUs (Intel Xeon).", "melt and quench of the insulator on the channel with PET-MAD, 10 runs (235 atoms): 722 to 1,293 s each on 16 vCPUs (AMD EPYC, Intel Xeon).", "r²SCAN relaxation of the stack in our DFT code, 10 runs (235 atoms): 107 to 227 s each on 16 vCPUs (Intel Xeon)."]}